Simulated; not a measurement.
{"formula": "RhIn3", "space_group": "P4_2/mnm", "property": "plasma frequency and Fermi velocity", "method": {"name": "r²SCAN", "program": "The DFT code and BoltzTraP2 26.3.1", "known_error": "In our tests on 28 metals, its plasma frequencies missed the measured ones by 13% in the median and were mostly too high, most of all in the magnets Fe and FeSn, at 1.7 and 2.6 times the measured."}, "notes": ["BoltzTraP2 interpolated the bands from 392 irreducible k-points. The sums over the Fermi surface are at 300 K, without spin–orbit coupling. The plasma frequency is Drude's, unscreened. All electrons are taken to have one mean free path λ, which isn't calculated. Correlations that make electrons heavier are left out."], "caution": "The crystal's structure or ground state is in some doubt; see the notes after the results.", "values": {"plasma_frequency_eV": 2.61, "rms_fermi_velocity_1e5_m_per_s": 5.57, "resistivity_times_mean_free_path_1e-16_ohm_m2": 41.1, "lowest_plasma_frequency_eV": 2.44, "highest_plasma_frequency_eV": 2.92, "resistivity_times_mean_free_path_along_best_axis_1e-16_ohm_m2": 32.6, "resistivity_times_mean_free_path_along_worst_axis_1e-16_ohm_m2": 47.4}, "structure": {"cell": {"a": 7.027, "c": 7.19}, "sites": [["Rh", "4f", 0.1562, 0.1562, 0], ["In", "4c", 0, 0.5, 0], ["In", "8j", 0.3484, 0.3484, 0.258]], "relaxed_in": "r²SCAN", "starting_structure": "a calculated one from the Materials Project"}, "ground_state": {"method": "r²SCAN", "program": "dft", "energy_above_hull_meV_per_atom": 0, "magnetic_order": "none"}, "notes_on_the_results": {"notes": ["The plasma frequency is 2.44 eV in the ab plane and 2.92 along c, with a root mean square of 2.61.", "The resistivity times λ is 47.4 × 10⁻¹⁶ Ω m² in the ab plane and 32.6 along c, with a harmonic mean of 41.1.", "The remaining notes are on the crystal's structure and ground state.", "Learned potentials relaxed some other structures of this formula and put them higher, and DFT didn't calculate them, so one may still be lower."]}, "run_times": {"this_property": ["r²SCAN single point with band energies, 7 runs (16 atoms, 128 k-points): from 15 s (bands at 30 k-points) to 1.8 min (bands at 392 k-points) on 16 vCPUs, summing to 6.4 min.", "BoltzTraP2, band interpolation and Boltzmann transport, 4 runs (16 atoms, 6 bands): from 3 s (30 irreducible k-points) to 4 s (392 irreducible k-points) on 4 vCPUs (AMD EPYC), summing to 14 s.", "Together these used 1.7 vCPU-hours."]}}